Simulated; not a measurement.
{"formula": "Pd8In2Se", "space_group": "Immm", "property": "electric field gradients and quadrupole couplings", "method": {"name": "r²SCAN", "program": "dft", "known_error": "In our tests on 74 crystals, 83 quadrupole couplings of various elements lay typically 10% from the measured ones, and within 25% four times in five, though small ones can be far off."}, "notes": ["The gradients are for atoms at rest. Vzz is the tensor's principal value of largest size. A coupling is the size of eQVzz/h, for the isotope's tabulated quadrupole moment Q (Stone, IAEA, INDC(NDS)-0833, 2021). A site's number counts its element's sites in the structure's order.", "Spin–orbit coupling is left out, which can move the gradients at and beside In. In our tests it moved some heavy elements' by next to nothing, and Bi's in Bi₂Se₃ by over half."], "caution": "Some of these results are doubtful; see the notes after them.", "structure": {"cell": {"a": 4.598, "b": 5.733, "c": 13.728}, "sites": [["Pd", "4g", 0, 0.249, 0], ["Pd", "4i", 0, 0, 0.1859], ["Pd", "8l", 0, 0.2423, 0.3602], ["In", "4j", 0.5, 0, 0.3176], ["Se", "2b", 0, 0.5, 0.5]], "relaxed_in": "r²SCAN", "starting_structure": "a calculated one from the Alexandria database"}, "values": {"sites": {"Pd1": {"Vzz_1e21_V_per_m2": null}, "Pd2": {"Vzz_1e21_V_per_m2": null}, "Pd3": {"Vzz_1e21_V_per_m2": null}, "In": {"Vzz_1e21_V_per_m2": -4.5, "asymmetry": 0.33, "Vzz_axis": "along a", "isotope": "115In", "quadrupole_coupling_size_MHz": 83.9, "highest_NQR_line_MHz": 13.9}, "Se": {"Vzz_1e21_V_per_m2": 6.15, "asymmetry": 0.87}}}, "ground_state": {"method": "r²SCAN", "program": "dft", "energy_above_hull_meV_per_atom": 56, "magnetic_order": "none"}, "notes_on_the_results": {"notes": ["In 10²¹ V/m², Vzz comes out as +1.42 (asymmetry 0.27) at Pd1, +1.99 (asymmetry 0.51) at Pd2 and +2.1 (asymmetry 0.44) at Pd3. That isn't given as a value, since it's what is left of large parts that cancel, on which our codes have disagreed.", "By Löwdin's projections, In's p orbital along the axis of Vzz holds 0.73 electrons, and the two across it 0.68 each on average. These counts move charge from anions to cations, so they compare only between sites with like neighbours, and to about 0.03 electron. In our tests an imbalance of under 0.2 electron followed the gradient poorly.", "At Se, a coarser mesh of k-points may change the gradient by up to a quarter, or by 0.04 × 10²¹ V/m² where it is small.", "Where the asymmetry is near 1, Vzz's sign and axis say little.", "The remaining notes are on the crystal's structure and ground state.", "The crystal lies 56 meV per atom above another structure of this formula, one from the Materials Project in space group P4/mmm."]}, "run_times": {"this_property": ["r²SCAN single point with electric field gradients (11 atoms, 1,125 k-points): 40 s on 16 vCPUs (Intel Xeon).", "r²SCAN single point with electric field gradients (11 atoms, 480 k-points): 51 s on 4 vCPUs (Intel Xeon).", "r²SCAN single point (11 atoms, 480 k-points): 80 s on 4 vCPUs (Intel Xeon).", "Together these used 19 vCPU-minutes."]}}